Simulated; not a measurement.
{"formula": "SrSO4", "space_group": "Pnma", "property": "the elastic constants, and the bulk, shear and Young's moduli", "method": {"name": "small strains, starting from the crystal as relaxed in optB88-vdW", "program": "VASP 6.6.1", "run_in": "optB88-vdW", "as_run": ["VASP strained the relaxed crystal, in optB88-vdW."], "in_general": "The cell is strained slightly along each independent direction, its atoms are relaxed, and the elastic constants are read from the stresses, in the ground state's own method and magnetic order. The moduli are Hill's means for a dense polycrystal at 0 K. They say how a perfect crystal gives at first, and nothing of when it yields or breaks. Our DFT code, VASP or ABINIT gives the forces and stresses, and our own scripts fit the constants to them. Outside our DFT code they also relax the atoms, and they correct VASP's stress for its cutoff."}, "notes": ["VASP strained the relaxed crystal, in optB88-vdW."], "caution": "Some of these results are doubtful; see the notes after them.", "structure": {"cell": {"a": 8.371, "b": 5.368, "c": 6.894}, "sites": [["Sr", "4c", 0.1831, 0.25, 0.1578], ["S", "4c", 0.0633, 0.25, 0.6842], ["O", "4c", 0.1974, 0.25, 0.5419], ["O", "4c", 0.4051, 0.25, 0.9107], ["O", "8d", 0.0783, 0.0234, 0.8118]], "relaxed_in": "optB88-vdW", "starting_structure": "a measured one from the Crystallography Open Database"}, "values": {"bulk_modulus_in_GPa": null, "shear_modulus_in_GPa": null, "Young's_modulus_in_GPa": null}, "notes_on_the_results": {"notes": ["Stiffness: a strain of about 1% moves atoms by up to 0.18 Å, too far for the stresses to be taken as linear in it, so there are no reliable elastic constants. The crystal is very soft along that motion, or unstable. Atoms of the site O2 move furthest, one of them roughly along [02−1], under the strain ε₁ = +1%, ε₄ = +1.5% (x along a and y in the plane of a and b).", "A linear fit to the stresses all the same gives, in GPa, C₁₁ = 113, C₁₂ = 52.1, C₁₃ = 49.2, C₂₂ = 98.6, C₂₃ = 36.2, C₃₃ = 128, C₄₄ = 0.7, C₅₅ = 42.6, C₆₆ = 25.2 (atoms relaxed under strains of about 1%, x along a and y in the plane of a and b). Hill's mean of those gives a bulk modulus of 67.8 GPa and a shear modulus of 15.1 GPa. These numbers may be far off, and don't count as results."]}, "run_times": {"this_calculation": ["The learned potential PET-OMat, finite-difference Hessian to precondition DFT's relaxation, 6 runs (24 atoms): 11 to 12 s each on 4 vCPUs (AMD EPYC), summing to 71 s.", "VASP, optB88-vdW relaxation in a fixed cell for the elastic constants, 6 runs (24 atoms, 72 k-points): from 4.8 min (3 steps) to 24 min (14 steps) on 32 vCPUs, summing to 63 min.", "Together these used 34 vCPU-hours."]}}